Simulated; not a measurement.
{"formula": "Ba2BiPaS6", "space_group": "C2/m", "property": "orbital make-up of the electronic states", "method": {"name": "r²SCAN+rVV10, with Löwdin's projections of the states", "program": "our DFT code", "known_error": "In our tests on 61 crystals, our DFT code and VASP agreed within 0.05 eV on a centre and 1 point on a share nine times in ten, but another choice of orbitals often changes a share by 10 to 60% of itself, and typically moves a centre by 0.1 eV, or by 0.3 for an early metal's d and 0.7 for a metal's p."}, "notes": ["Our DFT code projects the states on free atoms' orbitals, made orthogonal by Löwdin's method, and our own script averages over energy, so counts and shares are approximate.", "A shell's centre is the mean energy of the middle 80% of its filled states, over all its element's atoms, and its marks are the means around their 10% and 90% points. Its count includes its share of the bonds, so a formally empty shell has one too.", "Energies are from the valence-band top, and states are counted down to −12 eV, or −17 for Ba 5p, Bi 6s, Bi 6p, Pa 6d and S 3p. A shell may have gaps between its marks, so its centre is a mean and needn't be a level. Weight in a distant band can pull a mark far out, and the centre too.", "In reality the 5f states of Pa are much changed by spin–orbit coupling and by correlation, which are left out, so their figures are only a rough guide.", "The shares of the highest filled and the lowest empty state are means over any states that are degenerate with them. Those within 0.3 eV can differ, since a flatter band nearby can outweigh that state.", "The rest of the states lies in shells that aren't named, such as most elements' outer s, or in no orbital, as between the atoms. Most metals' empty p shells aren't projected on, so their neighbours' counts and shares take in part of that weight.", "The empty d shell of Ba is projected on for the shares, and not for the counts.", "The d shells of Ba and Pa are wide enough to take in part of the neighbours' states, so their weight in the filled states can be too high.", "These states are calculated without spin–orbit coupling, which would split Ba 5p and Bi 6p.", "The remaining notes are on the crystal's structure and ground state.", "Few compounds of Pa have been made, so a missing competing phase is likelier than usual.", "Without spin–orbit coupling, the gap in r²SCAN+rVV10 of a compound of Pb, Bi or Po can be far wider than the real one, as it is in PbTe and Bi₂Te₃.", "With spin–orbit coupling a gap in r²SCAN+rVV10 is usually too narrow, so it needn't be nearer the real one than the gap without."], "values": {"filled_shells": {"Ba 5p": {"electrons_per_atom": 6.0, "centre_eV": -12.16, "lower_mark_eV": -12.7, "upper_mark_eV": -11.2}, "Bi 6s": {"electrons_per_atom": 1.9, "centre_eV": -9.67, "lower_mark_eV": -13.2, "upper_mark_eV": -2.0}, "Bi 6p": {"electrons_per_atom": 2.1, "centre_eV": null, "lower_mark_eV": null, "upper_mark_eV": -2.4}, "Pa 6d": {"electrons_per_atom": 2.9, "centre_eV": null, "lower_mark_eV": null, "upper_mark_eV": -1.6}, "Pa 5f": {"electrons_per_atom": 1.7, "centre_eV": -1.11, "lower_mark_eV": -3.0, "upper_mark_eV": -0.3}, "S 3p": {"electrons_per_atom": 4.8, "centre_eV": -1.62, "lower_mark_eV": -3.4, "upper_mark_eV": -0.5}}, "shares_within_0.3_eV_of_the_valence_band_top_percent": {"S 3p": 74, "Pa 5f": 10, "Bi 6s": 8, "Ba 5d": 4, "Pa 6d": 1, "the rest": 3}, "shares_within_0.3_eV_of_the_conduction_band_bottom_percent": {"Pa 5f": 86, "Bi 6p": 5, "S 3p": 3, "Ba 5d": 2, "Pa 6d": 1, "the rest": 3}, "shares_of_the_highest_filled_state_percent": {"S 3p": 58, "Pa 5f": 21, "Bi 6s": 13, "Ba 5d": 4, "the rest": 4}, "shares_of_the_lowest_empty_state_percent": {"Pa 5f": 81, "Bi 6p": 11, "Ba 5d": 2, "S 3p": 1, "the rest": 4}}, "structure": {"cell": {"a": 12.702, "b": 7.29, "c": 7.507, "beta": 125.64}, "sites": [["Ba", "4i", 0.2501, 0, 0.7346], ["Bi", "2a", 0, 0, 0], ["Pa", "2d", 0, 0.5, 0.5], ["S", "4i", 0.2578, 0, 0.1573], ["S", "8j", 0.0574, 0.2535, 0.3154]], "relaxed_in": "r²SCAN+rVV10", "starting_structure": "a calculated one from the Alexandria database"}, "ground_state": {"method": "r²SCAN+rVV10", "program": "our DFT code", "energy_above_hull_meV_per_atom": 5, "magnetic_order": "none"}, "notes_on_the_results": {"notes": ["Part of Bi 6p lies far down, among the s bands, which pull its lower mark down to −11.6 eV, and can pull its centre too, which comes out at −4.61 eV, so neither is given as a value.", "Part of Pa 6d lies far down, among the s bands, which pull its lower mark down to −11.9 eV, and can pull its centre too, which comes out at −4.22 eV, so neither is given as a value.", "The highest energy at which Ba 5p holds most of the states is −11.85 eV, and the next band begins 0.15 eV above that."]}, "run_times": {"this_property": ["Our DFT code, r²SCAN+rVV10 single point with density of states, 2 runs (10 atoms, 5×5×5 k-mesh, 11×11×11 k-mesh for the density of states): 59 to 93 s each on 16 vCPUs (Intel Xeon).", "Of these, the runs added for the analysis of the shells (methods run: r²SCAN+rVV10) used 25 vCPU-minutes.", "Of these, the runs added for the analysis of the band edges (methods run: r²SCAN+rVV10) used 16 vCPU-minutes.", "A calculation may also rest on runs that weren't added for it."]}}